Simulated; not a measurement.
{"formula": "ReClF3", "space_group": "P-1", "property": "relaxed structure and formation energy", "method": {"name": "r²SCAN+rVV10", "program": "our DFT code", "known_error": "On crystals of molecules or chains in our tests, it missed measured formation enthalpies by 0.07 eV per atom and volumes by 3% on average; but in 131 F-rich crystals, r²SCAN+rVV10, mostly without a U, made every volume smaller than the measured one, by 6% on average. Its competing phases and elements may have used any of our builds. Put on one zero, their energies agreed within 0.13 meV per atom in nine of ten, but about one magnetic run in fifty ended in another state."}, "notes": ["DFT took every step of the relaxation. No distortion of lower symmetry was looked for, except any that an order of spins or orbitals brings, so the crystal may be unstable against one.", "The values with spin–orbit coupling rest on a further run, with no atom moved. All the others leave it out. In our tests on six compounds, our DFT code and VASP differed by 0.01 eV per atom on average in the coupling's effect on the formation energy.", "The hull is built from a list of measured and predicted phases of these elements, in the same method. Most of those were relaxed by a learned potential and then loosely by DFT, which in a few left the potential's cell as it was.", "In our tests the cohesive energies of 22 transition metals missed by 0.4 eV per atom on average, and a compound carries its elements' errors in proportion.", "A label such as F1 counts that element's sites, in the structure's order.", "The formation energy is relative to hcp Re, Cl₂ molecules and F₂ molecules.", "The gap of a halide in r²SCAN+rVV10 is typically 25 to 35% too narrow, by our tests."], "caution": "Some of these results are doubtful; see the notes after them.", "values": {"formation_energy_eV_per_atom": -1.933, "energy_above_hull_meV_per_atom": 1, "cohesive_energy_eV_per_atom": 4.33, "band_gap_eV": 1.52, "gap_is_direct": false, "least_direct_gap_eV": 1.56, "density_g_per_cm3": 5.46, "volume_Å3_per_atom": 16.96, "magnetic_order": "none", "formation_energy_with_spin_orbit_eV_per_atom": -1.919, "band_gap_with_spin_orbit_eV": 1.42, "least_direct_gap_with_spin_orbit_eV": 1.46, "dimensions_of_bonding": 1, "is_polar": false, "nearest_neighbours_Å": {"Re–F": 1.85, "Re–Cl": 2.2}, "neighbours": {"Re": "4 F (2 at 1.85, 1 at 1.94 and 1 at 2.44 Å), 1 Cl at 2.20 Å and 1 Re at 2.25 Å", "Cl": "1 Re at 2.20 Å", "F1": "1 Re at 1.85 Å", "F2": "1 Re at 1.85 Å", "F3": "2 Re at 1.94 and 2.44 Å (109° apart)"}, "lowest_mixture_of_other_formulas": [{"formula": "ReF4", "space_group": "P-1", "share_of_atoms": 0.75, "formation_energy_eV_per_atom": -2.28, "structure_is_from": "our own calculations"}, {"formula": "ReCl4", "space_group": "P2/c", "share_of_atoms": 0.25, "formation_energy_eV_per_atom": -0.897, "structure_is_from": "the Materials Project"}], "energy_above_that_mixture_meV_per_atom": 1}, "structure": {"cell": {"a": 5.504, "b": 5.347, "c": 5.943, "alpha": 94.33, "beta": 103.42, "gamma": 89.03}, "sites": [["Re", "2i", 0.2031, 0.0485, 0.0707], ["Cl", "2i", 0.1767, 0.2616, 0.3961], ["F", "2i", 0.21, 0.3329, 0.9123], ["F", "2i", 0.3003, 0.7571, 0.2171], ["F", "2i", 0.3461, 0.8868, 0.8284]], "relaxed_in": "r²SCAN+rVV10", "before_relaxation": {"source": "a guess, made by putting other elements into another crystal's structure, and relaxing or resizing it with learned potentials", "space_group": "P-1", "cell": {"a": 5.473, "b": 5.994, "c": 6.005, "alpha": 95.36, "beta": 100.51, "gamma": 99.27}, "sites": [["Re", "2i", 0.2105, 0.0629, 0.064], ["Cl", "2i", 0.1943, 0.3327, 0.3354], ["F", "2i", 0.2601, 0.2678, 0.8575], ["F", "2i", 0.268, 0.8553, 0.2682], ["F", "2i", 0.3375, 0.8582, 0.8579]]}}, "notes_on_the_results": {"notes": ["The crystal's relaxation moved far from the starting structure.", "Through its 1 Cl and 4 F, Re shares an edge with 1 Re.", "The strongest bonds, judged by their lengths, form chains, and the shortest contact between those is F–F at 2.77 Å.", "No moments survive from a start with parallel spins.", "The band gap is indirect, from the zone-boundary point k = (0.5, 0.5, −0.5) to a point near k = (0.18, 0.1, −0.03). The least direct gap lies at the zone-boundary point k = (0.5, −0.5, 0). Here k is in the reciprocal axes of the conventional cell."]}, "run_times": {"relaxation_and_ground_state": ["The learned potential PET-MAD, first guess at the structure, which DFT may not use (10 atoms): 19 s on 4 vCPUs (AMD EPYC).", "Our DFT code, r²SCAN+rVV10 single point (10 atoms, 60 k-points, spin-polarised): 4 s on 16 vCPUs (AMD EPYC).", "Our DFT code, r²SCAN+rVV10 single point, 2 runs (10 atoms): 12 s (36 k-points) and 19 s (48 k-points, spin-polarised) on 4 vCPUs (Intel Xeon).", "Our DFT code, r²SCAN+rVV10 relaxation, 7 runs (10 atoms): from 5 s (60 k-points, 2 steps) to 13 s (36 k-points, 9 steps) on 16 vCPUs, summing to 67 s.", "Our DFT code, r²SCAN+rVV10 single point with band energies, 2 runs (10 atoms, 60 k-points): 9 s (bands at 74 k-points) and 10 s (bands at 195 k-points) on 16 vCPUs.", "Our DFT code, r²SCAN+rVV10+SOC single point with band energies (10 atoms, 36 k-points, bands at 11 k-points): 7 s on 16 vCPUs (Intel Xeon).", "Together these used 29 vCPU-minutes."]}}